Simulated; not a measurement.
{"formula": "Sr3Au4", "space_group": "R-3", "property": "electric field gradients and quadrupole couplings", "method": {"name": "r²SCAN", "program": "dft", "known_error": "These runs use's own PAW data, which differ from the ground state's."}, "notes": ["The gradients are for atoms at rest. Vzz is the tensor's principal value of largest size. A coupling is the size of eQVzz/h, for the isotope's tabulated quadrupole moment Q (Stone, IAEA, INDC(NDS)-0833, 2021). A site's number counts its element's sites in the structure's order.", "Spin–orbit coupling is left out, which can move the gradients at and beside Au. In our tests it moved some heavy elements' by next to nothing, and Bi's in Bi₂Se₃ by over half."], "caution": "Some of these results are doubtful; see the notes after them.", "values": {"sites": {"Sr": {"Vzz_1e21_V_per_m2": -2.36, "asymmetry": 0.72, "isotope": "87Sr", "quadrupole_coupling_size_MHz": 17.4, "highest_NQR_line_MHz": 2.77}, "Au1": {"Vzz_1e21_V_per_m2": -22.3, "asymmetry": 0.0, "Vzz_axis": "along c (towards a neighbouring Au)", "isotope": "197Au", "quadrupole_coupling_size_MHz": 295, "highest_NQR_line_MHz": 147}, "Au2": {"Vzz_1e21_V_per_m2": -19.9, "asymmetry": 0.0, "Vzz_axis": "along c (towards a neighbouring Au)", "isotope": "197Au", "quadrupole_coupling_size_MHz": 263, "highest_NQR_line_MHz": 132}, "Au3": {"Vzz_1e21_V_per_m2": 12.4, "asymmetry": 0.46, "Vzz_axis": "towards a neighbouring Sr", "isotope": "197Au", "quadrupole_coupling_size_MHz": 164, "highest_NQR_line_MHz": 84.6}}}, "structure": {"cell": {"a": 14.413, "c": 6.269}, "sites": [["Sr", "18f", 0.045, 0.2075, 0.2396], ["Au", "3a", 0, 0, 0], ["Au", "3b", 0, 0, 0.5], ["Au", "18f", 0.052, 0.4428, 0.391]], "relaxed_in": "r²SCAN", "starting_structure": "a guess, made by putting other elements into another crystal's structure, and relaxing or resizing it with learned potentials"}, "ground_state": {"method": "r²SCAN", "program": "dft", "energy_above_hull_meV_per_atom": 21, "magnetic_order": "none"}, "notes_on_the_results": {"notes": ["By Löwdin's projections in the DFT code, Au1's d orbitals hold 9.70 electrons, and dxy + dx²−y² − (dxz + dyz)/2 − dz² is −0.01, with z along the axis of Vzz; Au2's d orbitals hold 9.72 electrons, and dxy + dx²−y² − (dxz + dyz)/2 − dz² is 0.00, with z along the axis of Vzz; Au3's d orbitals hold 9.73 electrons, and dxy + dx²−y² − (dxz + dyz)/2 − dz² is +0.01, with z along the axis of Vzz. These counts move charge from anions to cations, so they compare only between sites with like neighbours, and to about 0.03 electron. A positive imbalance makes Vzz more positive, but uneven p orbitals, which aren't counted, often outweigh it.", "The gradient at Au1, Au2 and Au3 is less sure than the known error says. Those of linear gold(I) were 11 to 38% too small, and those of square-planar gold(III) up to 1.9 mm/s off, most of all where the measured one is near zero.", "At Sr, a coarser mesh of k-points may change the gradient by up to a quarter, or by 0.04 × 10²¹ V/m² where it is small.", "The remaining notes are on the crystal's structure and ground state.", "The crystal lies 21 meV per atom above another structure of this formula, one built by analogy with a form of Sr₃Si₄, in space group Immm."]}, "run_times": {"this_property": ["r²SCAN single point with electric field gradients (14 atoms, 640 k-points): 58 s on 16 vCPUs (Intel Xeon).", "r²SCAN single point with electric field gradients on a coarser k-mesh as a check (14 atoms, 288 k-points): 59 s on 4 vCPUs (Intel Xeon).", "r²SCAN single point (14 atoms, 288 k-points): 21 s on 16 vCPUs (Intel Xeon).", "Together these used 25 vCPU-minutes."]}}